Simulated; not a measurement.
{"formula": "PdSiS3", "space_group": "C2/m", "property": "infrared spectrum", "method": {"name": "r²SCAN+rVV10, from the harmonic vibrations at Γ and the Born charges, with the response to a field in r²SCAN", "program": "dft", "known_error": "In our tests of r²SCAN on 200 measured infrared and Raman lines of 41 crystals, half of the frequencies were within 1.6% and nine in ten within 7%, soft ones worst, but no intensity was compared with a measurement."}, "notes": ["By symmetry, the optical modes are 10Ag + 5Bg, seen in Raman spectra alone; and 4Au + 8Bu, seen in infrared spectra alone.", "Only a few kinds of bond are examined in naming a mode's motion, so it may also stretch others.", "The lines are at their harmonic, transverse frequencies. Stability away from Γ wasn't calculated. Intensities are areas, averaged over directions and for a mole of the formula as it's written. A relative one has the largest as 100, and is null where symmetry forbids the line. Brackets give the direction of the field that is absorbed. Only the main shares of the kinetic energy are given.", "The remaining notes are on the crystal's structure and ground state.", "The gap in r²SCAN+rVV10 is typically 20 to 30% too narrow, by our tests."], "values": {"infrared_active_lines": 12, "strongest_line_cm-1": 449, "its_intensity_km_per_mol": 581, "total_intensity_km_per_mol": 1201, "highest_polar_longitudinal_frequency_cm-1": 582, "lines": [{"frequency_cm-1": 52, "symmetry": "Ag", "relative_intensity": null, "raman_active": true, "kinetic_energy": "Pd 55%, S 45%"}, {"frequency_cm-1": 64, "symmetry": "Ag", "relative_intensity": null, "raman_active": true, "kinetic_energy": "S 69%, Si 29%"}, {"frequency_cm-1": 65, "symmetry": "Bg", "relative_intensity": null, "raman_active": true, "kinetic_energy": "Pd 69%, S 31%"}, {"frequency_cm-1": 84, "symmetry": "Ag", "relative_intensity": null, "raman_active": true, "kinetic_energy": "Pd 83%"}, {"frequency_cm-1": 116, "symmetry": "Bu (⊥ b)", "relative_intensity": 0, "raman_active": false, "kinetic_energy": "S 53%, Pd 40%"}, {"frequency_cm-1": 128, "symmetry": "Bg", "relative_intensity": null, "raman_active": true, "kinetic_energy": "S 54%, Si 46%"}, {"frequency_cm-1": 136, "symmetry": "Au (∥ b)", "relative_intensity": 0, "raman_active": false, "kinetic_energy": "S 42%, Si 34%, Pd 25%"}, {"frequency_cm-1": 162, "symmetry": "Ag", "relative_intensity": null, "raman_active": true, "kinetic_energy": "S 66%, Si 17%, Pd 17%"}, {"frequency_cm-1": 165, "symmetry": "Bu (⊥ b)", "relative_intensity": 0, "raman_active": false, "kinetic_energy": "S 53%, Pd 25%, Si 22%"}, {"frequency_cm-1": 172, "symmetry": "Ag", "relative_intensity": null, "raman_active": true, "kinetic_energy": "S 71%, Si 15%"}, {"frequency_cm-1": 172, "symmetry": "Bu (⊥ b)", "relative_intensity": 0, "raman_active": false, "kinetic_energy": "S 74%"}, {"frequency_cm-1": 291, "symmetry": "Bu (⊥ b)", "relative_intensity": 3, "raman_active": false, "kinetic_energy": "S 75%, Pd 24%"}, {"frequency_cm-1": 294, "symmetry": "Au (∥ b)", "relative_intensity": 0, "raman_active": false, "kinetic_energy": "S 100%"}, {"frequency_cm-1": 302, "symmetry": "Bg", "relative_intensity": null, "raman_active": true, "kinetic_energy": "S 98%"}, {"frequency_cm-1": 309, "symmetry": "Ag", "relative_intensity": null, "raman_active": true, "kinetic_energy": "S 71%, Pd 24%"}, {"frequency_cm-1": 314, "symmetry": "Ag", "relative_intensity": null, "raman_active": true, "kinetic_energy": "S 93%"}, {"frequency_cm-1": 325, "symmetry": "Bu (⊥ b)", "relative_intensity": 0, "raman_active": false, "kinetic_energy": "S 93%"}, {"frequency_cm-1": 349, "symmetry": "Bg", "relative_intensity": null, "raman_active": true, "kinetic_energy": "S 69%, Pd 31%"}, {"frequency_cm-1": 357, "symmetry": "Au (∥ b)", "relative_intensity": 21, "raman_active": false, "kinetic_energy": "S 69%, Pd 29%"}, {"frequency_cm-1": 377, "symmetry": "Bu (⊥ b)", "relative_intensity": 2, "raman_active": false, "kinetic_energy": "S 96%"}, {"frequency_cm-1": 398, "symmetry": "Ag", "relative_intensity": null, "raman_active": true, "kinetic_energy": "S 99%"}, {"frequency_cm-1": 449, "symmetry": "Au (∥ b)", "relative_intensity": 100, "raman_active": false, "kinetic_energy": "Si 52%, S 48%", "motion": "stretches Si–S"}, {"frequency_cm-1": 451, "symmetry": "Bg", "relative_intensity": null, "raman_active": true, "kinetic_energy": "Si 52%, S 48%", "motion": "stretches Si–S"}, {"frequency_cm-1": 512, "symmetry": "Ag", "relative_intensity": null, "raman_active": true, "kinetic_energy": "Si 63%, S 37%", "motion": "stretches Si–S"}, {"frequency_cm-1": 542, "symmetry": "Bu (⊥ b)", "relative_intensity": 54, "raman_active": false, "kinetic_energy": "Si 66%, S 34%", "motion": "stretches Si–S"}, {"frequency_cm-1": 569, "symmetry": "Ag", "relative_intensity": null, "raman_active": true, "kinetic_energy": "Si 65%, S 35%", "motion": "stretches Si–S"}, {"frequency_cm-1": 570, "symmetry": "Bu (⊥ b)", "relative_intensity": 25, "raman_active": false, "kinetic_energy": "Si 62%, S 38%", "motion": "stretches Si–S"}]}, "structure": {"cell": {"a": 14.015, "b": 3.403, "c": 9.081, "beta": 106.8}, "sites": [["Pd", "4i", 0.1103, 0, 0.4735], ["Si", "4i", 0.4153, 0, 0.196], ["S", "4i", 0.1262, 0, 0.9548], ["S", "4i", 0.3251, 0, 0.3495], ["S", "4i", 0.4264, 0, 0.71]], "relaxed_in": "r²SCAN+rVV10", "starting_structure": "a calculated one, made by putting other elements into a structure from the Materials Project or the Crystallography Open Database and relaxing it with the learned potential PET-OMat"}, "ground_state": {"method": "r²SCAN+rVV10", "program": "dft", "energy_above_hull_meV_per_atom": 16, "magnetic_order": "none"}, "notes_on_the_results": {"notes": ["The Born charges, as means over directions and each element's atoms, are 0.83 for Pd, 2.51 for Si and −1.11 for S. A line's dipole needn't follow from the mean Born charges, since their principal values run from 0.14 to 1.72 for Pd, from 1.77 to 3.19 for Si and from −2.94 to −0.44 for S."]}, "run_times": {"this_property": ["r²SCAN+rVV10 finite-difference Γ-point phonons with their ground state (10 atoms, 81 k-points): 36 s on 16 vCPUs (AMD EPYC).", "r²SCAN DFPT permittivity and Born charges with their ground state (10 atoms, 81 k-points, further k-points of its own for the field's response): 18 s on 16 vCPUs (AMD EPYC).", "Together these used 14 vCPU-minutes."]}}